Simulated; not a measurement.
{"formula": "BaLuFe4O7", "space_group": "P2_1", "property": "electronic permittivity and Born charges", "method": {"name": "HSE06 perturbation theory, with the ions held, on the structure from r²SCAN+U (U = 2.5 eV on Fe), in its magnetic order", "program": "dft", "known_error": "In our tests of HSE06 on 15 magnetic insulators, beside four in which it gave no value or didn't finish, the electronic permittivity was typically 6% from the measured one, and no crystal's mean error was much over 10%, except in two compounds of Eu, whose values were 20 and 51% too high."}, "notes": ["The indices and the reflectance, at normal incidence, hold well below the gap and above the vibrations, and the polarisability is by Clausius and Mossotti's relation. A single permittivity is a mean over directions, and the single index and the reflectance follow from the mean electronic permittivity. The principal indices are listed lowest first, and the birefringence is their spread.", "Tensors have x along a and y in the plane of a and b, and a Born tensor is that of the atom at its site's listed position, with a row for each direction of the field. An element's sites are numbered in the structure's order.", "The structure's stability wasn't tested in HSE06.", "The remaining notes are on the crystal's structure and ground state.", "In our tests on oxides, the gap in r²SCAN with a U missed measured ones by 0.5 eV on average, and was about as often too wide as too narrow.", "r²SCAN+U can choose the wrong magnetic order, or give one to a crystal that really has none.", "With a U, an order of the d orbitals can distort a crystal far more than it really does."], "caution": "The crystal's structure or ground state is in some doubt; see the notes after the results.", "values": {"electronic_permittivity": 4.45, "refractive_index": 2.11, "principal_refractive_indices": [2.081, 2.111, 2.134], "birefringence": 0.053, "reflectance_below_the_gap": 0.127, "electronic_polarisability_Å3_per_formula_unit": 22.7, "electronic_permittivity_tensor": [[4.45, 0, 0.11], [0, 4.46, 0], [0.11, 0, 4.43]], "born_charges_e": [{"site": "Ba", "mean": 2.75, "tensor": [[2.75, -0.07, -0.09], [0.07, 2.88, 0.14], [0.19, 0.04, 2.62]]}, {"site": "Lu", "mean": 4.19, "tensor": [[4.11, 0.14, 0.19], [0.22, 4.09, -0.06], [-0.08, 0.15, 4.37]]}, {"site": "Fe1", "mean": 2.99, "tensor": [[3.26, 0.32, 0.08], [0.47, 3.08, 0.1], [0.19, 0.18, 2.63]]}, {"site": "Fe2", "mean": 2.21, "tensor": [[1.98, -0.14, -0.22], [-0.22, 2.3, 0], [-0.09, -0.12, 2.34]]}, {"site": "Fe3", "mean": 1.94, "tensor": [[1.87, -0.57, -0.28], [-0.18, 1.7, -0.34], [-0.08, -0.61, 2.24]]}, {"site": "Fe4", "mean": 2.17, "tensor": [[2.25, -0.17, 0.16], [-0.02, 2.15, -0.07], [-0.09, -0.06, 2.09]]}, {"site": "O1", "mean": -2.36, "tensor": [[-2.26, 0.09, -0.43], [0.04, -2.11, -0.41], [-0.64, -0.47, -2.72]]}, {"site": "O2", "mean": -2.15, "tensor": [[-2.11, 0.02, 0.37], [-0.24, -1.85, -0.07], [0.42, -0.12, -2.49]]}, {"site": "O3", "mean": -2.27, "tensor": [[-1.67, -0.12, 0.03], [0, -2.84, 0.09], [0.1, 0.06, -2.31]]}, {"site": "O4", "mean": -2.46, "tensor": [[-2.56, 0.24, -0.13], [0.5, -2.5, -0.1], [0.04, 0.12, -2.31]]}, {"site": "O5", "mean": -2.31, "tensor": [[-2.47, 0.15, 0.02], [0.22, -2.87, -0.07], [0.26, -0.07, -1.59]]}, {"site": "O6", "mean": -2.27, "tensor": [[-2.57, -0.49, -0.22], [0.04, -1.84, 0.03], [-0.66, -0.07, -2.4]]}, {"site": "O7", "mean": -2.41, "tensor": [[-2.59, 0.25, 0.52], [0.25, -2.19, -0.01], [0.45, 0.31, -2.47]]}]}, "structure": {"cell": {"a": 6.248, "b": 9.087, "c": 6.257, "beta": 90.95}, "sites": [["Ba", "2a", 0.2313, 0, 0.2643], ["Lu", "2a", 0.2455, 0.7475, 0.7504], ["Fe", "2a", 0.0081, 0.1267, 0.7673], ["Fe", "2a", 0.2478, 0.3734, 0.4973], ["Fe", "2a", 0.2835, 0.3696, 0.9739], ["Fe", "2a", 0.4957, 0.1285, 0.7349], ["O", "2a", 0.0294, 0.7577, 0.4629], ["O", "2a", 0.0419, 0.2241, 0.0353], ["O", "2a", 0.2203, 0.5062, 0.742], ["O", "2a", 0.2377, 0.5046, 0.234], ["O", "2a", 0.2432, 0.9975, 0.7221], ["O", "2a", 0.438, 0.7784, 0.0482], ["O", "2a", 0.4641, 0.2243, 0.4385]], "relaxed_in": "r²SCAN+U (U = 2.5 eV on Fe)", "starting_structure": "a calculated one from the Materials Project"}, "ground_state": {"method": "r²SCAN+U", "program": "dft", "energy_above_hull_meV_per_atom": 33, "magnetic_order": "ferrimagnetic", "kind_of_order_is_decided_in_this_method": false}, "notes_on_the_results": {"notes": ["The remaining notes are on the crystal's structure and ground state.", "The crystal's relaxation began in space group I-4 with 13 atoms in the primitive cell, and didn't keep that symmetry.", "The lowest calculated mixture of competing phases rests on the fitted energy of Fe, with which that metal's compounds are usually off by 0.1 eV for each of its atoms, and seldom by over 0.3. Alloys and other metal-rich compounds of Fe are left out in r²SCAN+U, and one of them might lower the mixture.", "The magnetic order is undecided, since the runs disagree on how the lowest states rank.", "Against the structure on which the magnetic orders were first compared, the lowest one's relaxation strains the crystal by up to 2.7% and shifts atoms by up to 0.19 Å."]}, "run_times": {"this_property": ["HSE06 single point (26 atoms, 16 k-points, spin-polarised): 12 min on 16 vCPUs (Intel Xeon).", "HSE06 DFPT permittivity and Born charges with their ground state (26 atoms, 16 k-points, further k-points of its own for the field's response, spin-polarised): 31 min on 32 vCPUs (Intel Xeon).", "Together these used 20 vCPU-hours."]}}